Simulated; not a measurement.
{"formula": "Sc6AsN2S3", "space_group": "C2/m", "property": "Bader charges", "method": {"name": "r²SCAN, with Bader's analysis of the density", "program": "our DFT code", "known_error": "In our tests on over 100 crystals, our DFT code's and VASP's mean charges of an element differed by 0.01 e in the median, and by about 0.3 e at most, in perchlorates, where our DFT code's match a calculation with all the electrons."}, "notes": ["Sites are numbered by element in the order of the structure's list, and are given only where an element's atoms differ by 0.05 e or more.", "A Bader charge is not an oxidation state: in a salt it's usually smaller, and in an alloy it also counts how the atoms share the space.", "Our own script averages the atoms' charges, and gives any maximum of the density on a bond between two like atoms of a non-metal or metalloid to those atoms.", "Electrons between the atoms, as in an electride, count as an atom's unless the density has a maximum there."], "values": {"mean_charges_e": {"Sc": 1.69, "As": -1.7, "N": -2.03, "S": -1.47}, "charges_of_unlike_sites_e": {"Sc1": 1.72, "Sc2": 1.69, "Sc3": 1.66}, "mean_basin_volumes_Å3": {"Sc": 10.2, "As": 25.8, "N": 16.4, "S": 24.1}}, "structure": {"cell": {"a": 15.638, "b": 3.512, "c": 7.224, "beta": 104.17}, "sites": [["Sc", "4i", 0.1735, 0, 0.1293], ["Sc", "4i", 0.1806, 0, 0.5629], ["Sc", "4i", 0.4768, 0, 0.7316], ["As", "2a", 0, 0, 0], ["N", "4i", 0.3284, 0, 0.6594], ["S", "2c", 0, 0, 0.5], ["S", "4i", 0.3374, 0, 0.1689]], "relaxed_in": "r²SCAN", "starting_structure": "a calculated one from the Alexandria database"}, "ground_state": {"method": "r²SCAN", "program": "our DFT code", "energy_above_hull_meV_per_atom": 106, "magnetic_order": "none"}, "run_times": {"this_property": ["Our DFT code, r²SCAN single point with Bader charges (12 atoms, 525 k-points): 28 s on 16 vCPUs (Intel Xeon)."]}}